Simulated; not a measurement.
{"formula": "Ge3SiO8", "space_group": "P3_221", "property": "core-level binding energy in X-ray photoemission", "of": {"line": "Si 2p3/2"}, "method": {"name": "HSE06 without the valence electrons' spin–orbit coupling, with a core electron taken out of one atom in a supercell of 72 atoms, and the valence electrons relaxed (ΔSCF)", "program": "dft", "known_error": "In our tests without moments, this calculation in HSE06 missed 25 measured lines of B to Ti by 0.45 eV on average, mostly on the low side."}, "notes": ["The hole leaves the supercell charged. The DFT code adds 0.74 eV for its periodic images, with the electrons' permittivity of 2.8 that it gives in r²SCAN.", "Counted from the valence band's top, an energy tells as much of that top as of the atom's charge, and a spectrum that is counted from the Fermi level would lie higher.", "The energies are the calculation's own, with no measured line to set their scale. In the supercell, the DFT code's search for a lower state of the electrons was off. Satellites, vibrations and surfaces are left out.", "The remaining notes are on the crystal's structure and ground state.", "The gap in r²SCAN is typically 20 to 30% too narrow, by our tests."], "values": {"binding_energy_from_the_valence_band_top_eV": 98.33, "counted_from": "the valence band's top"}, "structure": {"cell": {"a": 9.944, "c": 5.6}, "sites": [["Ge", "3a", 0.2703, 0, "2/3"], ["Ge", "6c", 0.2274, 0.73, 0.0142], ["Si", "3a", 0.7774, 0, "2/3"], ["O", "6c", 0.0523, 0.7101, 0.109], ["O", "6c", 0.0579, 0.1987, 0.0944], ["O", "6c", 0.1476, 0.4494, 0.4339], ["O", "6c", 0.1943, 0.5485, 0.9233]], "relaxed_in": "r²SCAN", "starting_structure": "an ordered model of a disordered alloy, made by putting other elements into a structure from the Materials Project or the Crystallography Open Database and relaxing it with the learned potential PET-OMat"}, "ground_state": {"method": "r²SCAN", "program": "dft", "energy_above_hull_meV_per_atom": 51, "magnetic_order": "none"}, "notes_on_the_results": {"notes": ["The same calculation in plain r²SCAN gives 100.92 eV. Part of that difference is the core's own, and alike in all of the element's crystals."]}, "run_times": {"this_property": ["HSE06 single point (36 atoms, 18 k-points): 37 s on 16 vCPUs (AMD EPYC).", "r²SCAN DFPT permittivity and Born charges with their ground state (36 atoms, 36 k-points, further k-points of its own for the field's response): 46 s on 16 vCPUs (AMD EPYC).", "pydefect, image-charge correction: 2 s on 4 vCPUs (AMD EPYC).", "HSE06 ΔSCF core-level binding energy from a ground state and a spin-polarised core-hole run (72 atoms, 9 k-points): 11 min on 32 vCPUs (AMD EPYC).", "r²SCAN single point (36 atoms, 18 k-points): 15 s on 4 vCPUs (AMD EPYC).", "r²SCAN ΔSCF core-level binding energy from a ground state and a spin-polarised core-hole run (72 atoms, 9 k-points): 92 s on 16 vCPUs (AMD EPYC).", "Together these used 6.8 vCPU-hours."]}}